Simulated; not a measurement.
{"material": "amorphous SiO₂/largely crystalline HfO₂ with an oxide layer of 50% Ca and 50% Y", "family": "dipole layers between amorphous silica and largely crystalline hafnia", "design": {"dopant": "Ca", "codopant": "Y", "share": 50}, "added_cations_1e14_per_cm2": {"Ca": 3.63, "Y": 3.63}, "method": "Learned potentials made this structure. NEP89 quenched the two films, and PET-MAD relaxed them, and then, with every mass set to 25 u, melted the middle of the stack at 5000 K, held it at 3200 K for 4.5 ps, cooled it to 1400 K in 9 ps and then to 100 K, and relaxed it. r²SCAN at 500 eV (PAW, Γ point, dipole correction) then relaxed it for up to 12 steps, towards 0.12 eV/Å. Atoms tagged 0 stayed where the potentials put them, and those tagged 2 moved as one body. The undoped stacks' and crystalline oxides' values were calculated beforehand in the DFT code, with the same PAW files. A threshold shift is the vacuum step of a blank, which is the same stack with a layer of HfO₂, less this stack's.", "check_against_measurements": "This method missed its check: for six elements, differences between mean shifts were 0.32 V off, where 0.25 was allowed and predicting no change gives 0.44. That supports a large change's direction, and not its size. The other quantities are unchecked. No measured shift was compared for Ca. Measured with Y alone, in other stacks: −0.14 V for 0.1 nm of its oxide, and −0.22 V for 0.7 nm (Zheng et al., IEEE Transactions on Electron Devices, 2022).", "limits": "There is no silicon channel, gate metal or fixed charge, and the layer was put at the interface by hand. The potentials have no explicit long-range electrostatics. PET-MAD's energies favour large dipoles more than r²SCAN's do, so it probably exaggerates differences between layers. The slab's free faces can set its gap. The melt's height is fixed by an assumed volume for each oxide, which the added thickness mostly repeats.", "note": "This is one small glass. Its step scatters from glass to glass by 0.6 to 1.2 V, depending on the layer, so only the mean of many is a prediction. A state's shares are as the DFT code divides it among the atoms, and another division would give other shares.", "zero_of_the_shifts": "The blank only adds HfO₂ to HfO₂, which should shift nothing, yet its vacuum step lies 0.26 ± 0.05 V from that of the stack with no layer, for an unknown cause. So the zero of these shifts is unsure by about that much, and those from the blank were mostly more negative than the measured ones.", "threshold_shift_of_all_cells_V": {"mean": -0.735, "standard_error": 0.08, "cells": 128, "mean_from_the_stack_with_no_layer": -0.47}, "r2SCAN": {"vacuum_step_hafnia_less_silica_eV": -0.764, "slab_gap_eV": 4.279, "highest_filled_state_shares": {"Si": 0.0, "O": 0.95, "Hf": 0.05, "Ca": 0.0, "Y": 0.0}, "lowest_empty_state_shares": {"Si": 0.04, "O": 0.55, "Hf": 0.19, "Ca": 0.05, "Y": 0.16}, "threshold_shift_V": -1.54, "largest_force_left_eV_per_angstrom": 0.116, "dopants": {"Ca": {"effective_coordination_number": 4.62, "oxygen_bond_angstrom": 2.321, "share_of_its_oxygens_on_Si": 0.76, "share_of_its_oxygens_on_Hf": 0.41}, "Y": {"effective_coordination_number": 5.29, "oxygen_bond_angstrom": 2.278, "share_of_its_oxygens_on_Si": 0.47, "share_of_its_oxygens_on_Hf": 0.63}}, "Si_O_Si_bridges": 38, "oxygens_on_one_Si": 20, "O_O_bonds": 0}, "structure_from_the_learned_potentials": {"cell_angstrom": [10.5, 10.5, 29.0], "elements": "Si O Si Si Si O O Si O O Si O O O O O Si O Si O O O O Si O Si Si O O O O Si O O O Si Si Si O O O Si Si Si Si O Si O O O O O O Si O O Si O O O O O O O O O Si O O Si O O Hf Hf O O O O Hf O Hf O O O O O O O Hf O O O O Hf Hf O O O Hf Hf O O Hf Hf O O O Hf O O O O O O O Hf Hf O Hf O O O O O O O O Hf O Hf O Hf Hf O O Hf O Hf O Hf O Hf Hf O Ca O O Ca O Y Ca O O Y O O O O Y Ca O Y", "tags": "000101000001100001110101011000110100001110110110101011000011010011101011212221211122111211212222122122212211221122212211112211121211211221221111111111111111111111", "positions_angstrom": [[4.517, 4.554, 6.215], [3.075, 4.313, 6.908], [4.161, 9.939, 6.232], [2.362, 7.027, 13.416], [8.043, 7.101, 6.298], [4.171, 0.356, 10.256], [4.951, 3.144, 5.558], [3.866, 0.668, 8.713], [1.1, 3.578, 8.575], [8.564, 9.489, 8.664], [5.426, 1.963, 6.575], [0.206, 8.082, 9.474], [0.386, 10.055, 13.56], [9.339, 2.092, 8.303], [1.422, 2.11, 6.468], [8.844, 5.83, 5.701], [1.598, 0.598, 7.048], [4.685, 8.897, 15.025], [5.588, 10.435, 11.044], [6.0, 9.009, 10.383], [9.036, 8.365, 6.36], [3.187, 0.899, 15.037], [6.899, 2.22, 7.141], [3.598, 9.315, 18.977], [2.257, 0.732, 8.527], [6.616, 7.524, 10.702], [9.288, 8.626, 9.908], [7.51, 6.721, 7.795], [4.508, 1.939, 7.929], [8.569, 0.456, 6.406], [0.517, 4.049, 15.393], [8.322, 6.293, 16.012], [5.689, 4.797, 7.322], [3.726, 6.206, 13.887], [2.621, 10.382, 6.013], [6.006, 6.187, 8.094], [9.541, 4.578, 6.417], [8.461, 1.982, 6.922], [2.601, 7.923, 12.138], [5.868, 6.386, 9.726], [8.188, 7.5, 10.349], [9.264, 9.726, 7.196], [3.886, 4.642, 14.438], [1.053, 4.391, 13.874], [1.624, 3.633, 7.022], [5.224, 10.258, 12.631], [0.002, 0.024, 12.02], [5.227, 0.574, 5.76], [6.471, 7.261, 12.303], [0.638, 4.596, 6.157], [9.668, 3.54, 10.49], [5.017, 7.252, 7.373], [1.453, 0.082, 11.36], [9.507, 3.636, 15.925], [9.304, 4.631, 8.05], [4.519, 5.859, 5.224], [5.155, 7.275, 5.747], [0.322, 10.137, 7.241], [5.488, 7.425, 18.083], [0.062, 3.665, 12.878], [6.736, 7.377, 5.363], [5.222, 3.959, 13.828], [4.384, 8.617, 5.326], [4.37, 9.854, 7.872], [2.251, 10.182, 19.159], [9.637, 1.401, 12.107], [9.396, 2.977, 11.988], [8.979, 3.137, 5.9], [2.575, 3.809, 13.881], [10.008, 3.449, 8.935], [3.761, 4.913, 16.036], [9.252, 2.141, 15.352], [3.665, 2.897, 22.256], [1.701, 1.595, 19.672], [8.908, 1.486, 21.771], [3.667, 1.525, 23.73], [1.917, 4.015, 21.954], [7.098, 6.902, 15.138], [0.166, 2.9, 22.251], [3.712, 2.437, 20.004], [6.86, 9.0, 18.63], [9.343, 0.413, 17.754], [5.413, 1.486, 21.77], [3.662, 6.784, 23.701], [3.739, 9.322, 17.349], [0.206, 7.978, 20.117], [7.321, 0.138, 19.752], [1.92, 9.272, 21.942], [5.47, 6.164, 19.602], [0.049, 0.202, 19.89], [7.165, 4.345, 23.774], [0.048, 2.684, 20.13], [3.662, 4.342, 23.776], [0.168, 8.155, 22.222], [5.413, 5.493, 23.34], [8.914, 4.012, 21.959], [0.727, 9.79, 16.499], [3.671, 9.581, 23.76], [8.918, 0.23, 23.348], [8.975, 6.688, 19.596], [5.413, 4.013, 21.964], [0.167, 4.345, 23.769], [7.168, 8.151, 22.226], [10.463, 8.79, 15.062], [0.164, 6.785, 23.694], [5.411, 6.74, 21.748], [5.65, 4.46, 18.32], [7.569, 4.023, 18.421], [5.422, 9.269, 21.945], [1.917, 6.744, 21.744], [7.046, 7.744, 20.174], [4.996, 10.051, 19.388], [7.162, 1.527, 23.732], [0.169, 9.582, 23.76], [0.167, 1.526, 23.721], [8.938, 1.383, 19.551], [3.669, 8.152, 22.224], [7.162, 6.785, 23.703], [5.653, 1.486, 19.449], [3.463, 5.451, 19.284], [7.265, 2.745, 20.129], [8.572, 9.646, 15.006], [8.909, 6.741, 21.745], [7.172, 9.582, 23.765], [8.859, 8.394, 18.376], [4.7, 1.652, 17.621], [6.338, 0.982, 14.921], [1.917, 5.493, 23.333], [0.076, 5.536, 19.379], [7.162, 2.899, 22.257], [9.376, 3.616, 17.513], [4.682, 0.252, 16.107], [8.915, 5.493, 23.335], [1.725, 7.635, 17.937], [1.135, 5.938, 13.407], [5.42, 0.231, 23.349], [1.921, 1.488, 21.769], [8.016, 0.728, 16.238], [8.917, 9.27, 21.943], [1.92, 0.231, 23.346], [7.42, 5.335, 19.939], [0.241, 9.307, 18.457], [1.761, 6.54, 19.593], [8.099, 5.98, 17.592], [2.886, 10.004, 13.241], [1.981, 7.974, 14.712], [6.534, 1.214, 11.047], [1.203, 1.474, 15.902], [8.444, 4.748, 15.317], [3.622, 3.644, 17.901], [7.033, 5.352, 13.404], [6.568, 9.904, 16.885], [7.938, 3.389, 12.562], [6.22, 2.039, 13.027], [7.288, 2.02, 17.845], [9.442, 9.509, 11.306], [3.548, 8.022, 19.998], [9.694, 7.061, 15.689], [6.572, 8.818, 14.073], [2.082, 8.853, 10.116], [1.836, 2.365, 17.851], [3.648, 7.425, 16.324]]}, "structure_after_r2SCAN": {"cell_angstrom": [10.5, 10.5, 29.0], "elements": "Si O Si Si Si O O Si O O Si O O O O O Si O Si O O O O Si O Si Si O O O O Si O O O Si Si Si O O O Si Si Si Si O Si O O O O O O Si O O Si O O O O O O O O O Si O O Si O O Hf Hf O O O O Hf O Hf O O O O O O O Hf O O O O Hf Hf O O O Hf Hf O O Hf Hf O O O Hf O O O O O O O Hf Hf O Hf O O O O O O O O Hf O Hf O Hf Hf O O Hf O Hf O Hf O Hf Hf O Ca O O Ca O Y Ca O O Y O O O O Y Ca O Y", "tags": "000101000001100001110101011000110100001110110110101011000011010011101011212221211122111211212222122122212211221122212211112211121211211221221111111111111111111111", "positions_angstrom": [[4.517, 4.554, 6.215], [3.075, 4.313, 6.908], [4.161, 9.939, 6.232], [2.262, 6.943, 13.214], [8.043, 7.101, 6.298], [4.155, 0.32, 10.243], [4.951, 3.144, 5.558], [3.866, 0.668, 8.713], [1.1, 3.578, 8.575], [8.564, 9.489, 8.664], [5.426, 1.963, 6.575], [0.163, 8.007, 9.343], [0.406, 10.124, 13.469], [9.339, 2.092, 8.303], [1.422, 2.11, 6.468], [8.844, 5.83, 5.701], [1.598, 0.598, 7.048], [4.539, 8.857, 14.844], [5.605, 10.391, 10.957], [6.016, 8.977, 10.281], [9.036, 8.365, 6.36], [3.134, 0.879, 14.819], [6.899, 2.22, 7.141], [3.469, 9.25, 18.781], [2.257, 0.732, 8.527], [6.611, 7.5, 10.657], [9.277, 8.553, 9.859], [7.51, 6.721, 7.795], [4.508, 1.939, 7.929], [8.569, 0.456, 6.406], [0.459, 4.044, 15.29], [8.253, 6.245, 15.843], [5.689, 4.797, 7.322], [3.638, 6.138, 13.658], [2.621, 10.382, 6.013], [6.006, 6.187, 8.094], [9.541, 4.578, 6.417], [8.461, 1.982, 6.922], [2.505, 7.854, 11.946], [5.851, 6.349, 9.715], [8.177, 7.432, 10.296], [9.264, 9.726, 7.196], [3.823, 4.608, 14.268], [1.004, 4.31, 13.759], [1.624, 3.633, 7.022], [5.251, 10.207, 12.536], [-0.011, -0.018, 11.908], [5.227, 0.574, 5.76], [6.448, 7.26, 12.244], [0.638, 4.596, 6.157], [9.645, 3.566, 10.471], [5.017, 7.252, 7.373], [1.414, 0.023, 11.198], [9.438, 3.593, 15.763], [9.304, 4.631, 8.05], [4.519, 5.859, 5.224], [5.155, 7.275, 5.747], [0.322, 10.137, 7.241], [5.337, 7.371, 17.868], [0.042, 3.465, 12.834], [6.736, 7.377, 5.363], [5.168, 3.936, 13.671], [4.384, 8.617, 5.326], [4.37, 9.854, 7.872], [2.117, 10.099, 18.995], [9.541, 1.308, 11.903], [9.341, 2.895, 11.918], [8.979, 3.137, 5.9], [2.524, 3.735, 13.768], [10.008, 3.449, 8.935], [3.698, 4.908, 15.857], [9.186, 2.106, 15.164], [3.518, 2.818, 22.04], [1.572, 1.521, 19.455], [8.762, 1.407, 21.555], [3.521, 1.446, 23.515], [1.771, 3.936, 21.738], [7.005, 6.84, 15.006], [0.02, 2.822, 22.036], [3.565, 2.375, 19.798], [6.741, 8.945, 18.417], [9.229, 0.337, 17.563], [5.267, 1.408, 21.554], [3.516, 6.706, 23.486], [3.61, 9.307, 17.16], [0.079, 7.906, 19.902], [7.188, 0.079, 19.526], [1.774, 9.193, 21.726], [5.333, 6.109, 19.385], [-0.091, 0.135, 19.698], [7.019, 4.267, 23.559], [-0.082, 2.615, 19.905], [3.516, 4.264, 23.56], [0.022, 8.076, 22.006], [5.267, 5.414, 23.124], [8.767, 3.933, 21.744], [0.642, 9.728, 16.323], [3.525, 9.502, 23.544], [8.772, 0.152, 23.132], [8.843, 6.609, 19.382], [5.267, 3.934, 21.748], [0.021, 4.266, 23.553], [7.022, 8.073, 22.011], [10.388, 8.764, 14.874], [0.018, 6.706, 23.478], [5.264, 6.661, 21.532], [5.51, 4.42, 18.081], [7.41, 3.958, 18.22], [5.276, 9.191, 21.729], [1.771, 6.666, 21.528], [6.894, 7.669, 19.943], [4.863, 9.987, 19.192], [7.016, 1.448, 23.516], [0.023, 9.504, 23.544], [0.021, 1.447, 23.506], [8.815, 1.334, 19.347], [3.523, 8.074, 22.008], [7.016, 6.706, 23.487], [5.508, 1.415, 19.271], [3.32, 5.372, 19.08], [7.12, 2.677, 19.911], [8.515, 9.632, 14.809], [8.763, 6.662, 21.529], [7.026, 9.503, 23.55], [8.734, 8.322, 18.179], [4.586, 1.605, 17.442], [6.238, 0.99, 14.79], [1.77, 5.414, 23.117], [-0.058, 5.476, 19.151], [7.016, 2.82, 22.041], [9.238, 3.544, 17.34], [4.579, 0.215, 15.933], [8.769, 5.414, 23.119], [1.639, 7.567, 17.726], [1.058, 5.824, 13.189], [5.274, 0.152, 23.133], [1.775, 1.41, 21.553], [7.928, 0.706, 16.057], [8.771, 9.191, 21.727], [1.774, 0.152, 23.13], [7.275, 5.26, 19.737], [0.11, 9.248, 18.272], [1.624, 6.467, 19.38], [8.007, 5.913, 17.412], [2.891, 9.914, 13.083], [1.866, 7.886, 14.502], [6.524, 1.184, 10.92], [1.118, 1.388, 15.644], [8.397, 4.714, 15.13], [3.486, 3.585, 17.691], [6.969, 5.313, 13.261], [6.485, 9.794, 16.627], [7.887, 3.328, 12.478], [6.147, 2.013, 12.895], [7.163, 1.95, 17.629], [9.466, 9.367, 11.288], [3.424, 7.951, 19.79], [9.608, 7.036, 15.508], [6.5, 8.778, 14.022], [2.03, 8.791, 9.956], [1.728, 2.249, 17.618], [3.515, 7.381, 16.173]]}, "run_times": ["melt and quench of 2 cells with the learned potential PET-MAD, 64 runs (162 atoms): 2,284 to 5,014 s each on 4 vCPUs (AMD EPYC, Intel Xeon).", "r²SCAN relaxation, 128 runs (162 atoms): 101 to 951 s each on 16 vCPUs (AMD EPYC, Intel Xeon).", "HSE06 single point, 4 runs (162 atoms): 421 to 576 s each on 16 vCPUs (AMD EPYC)."]}